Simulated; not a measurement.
{"formula": "Cs3Rb2InBr6", "space_group": "C2/m", "property": "band gap", "method": {"name": "HSE06, without phonons or spin–orbit coupling, but for the values that name the coupling", "program": "dft", "known_error": "In our tests on 31 oxides and halides of Zn, Cd, Ga, In, Ge, Sn or Sb, HSE06's gap was nearly always narrower than the measured one, by 0.55 eV on average."}, "notes": ["Coordinates of k are in the reciprocal axes of the conventional cell."], "structure": {"cell": {"a": 21.533, "b": 4.932, "c": 9.887, "beta": 103.56}, "sites": [["Cs", "2a", 0, 0, 0], ["Cs", "4i", 0.3333, 0, 0.6638], ["Rb", "4i", 0.3344, 0, 0.1671], ["In", "2c", 0, 0, 0.5], ["Br", "4i", 0.1601, 0, 0.5921], ["Br", "4i", 0.1704, 0, 0.076], ["Br", "4i", 0.497, 0, 0.2658]], "relaxed_in": "r²SCAN+rVV10", "starting_structure": "a calculated one from the Alexandria database"}, "values": {"band_gap_eV": 3.91, "gap_type": "indirect", "valence_top_at": "zone-boundary point k = (0.5, 0.5, −0.5)", "conduction_bottom_at": "zone-boundary point k = (0, 0, 0.5)", "least_direct_gap_eV": 4.08, "least_direct_gap_at": "zone-boundary point k = (1, 0, −0.5)", "band_gap_with_spin_orbit_eV": 3.87}, "ground_state": {"method": "r²SCAN+rVV10", "program": "dft", "energy_above_hull_meV_per_atom": 48, "band_gap_eV": 3.38, "magnetic_order": "none"}, "notes_on_the_results": {"notes": ["The gap with spin–orbit coupling is HSE06's, less the 0.04 eV that the coupling takes from the gap in r²SCAN on this structure."]}, "run_times": {"this_property": ["HSE06 single point with band energies (12 atoms, 15 k-points, bands at 6 k-points): 20 s on 16 vCPUs (Intel Xeon).", "r²SCAN single point (12 atoms, 24 k-points): 14 s on 4 vCPUs (Intel Xeon).", "r²SCAN single point (12 atoms, 96 k-points): 10 s on 16 vCPUs (Intel Xeon).", "r²SCAN single point with band energies, 2 runs (12 atoms, 24 k-points): 13 s (bands at 44 k-points) and 16 s (bands at 60 k-points) on 16 vCPUs (Intel Xeon).", "r²SCAN+SOC single point with band energies (12 atoms, 24 k-points, with a search for the band edges over many further k-points): 27 s on 16 vCPUs (Intel Xeon).", "Together these used 24 vCPU-minutes.", "Of these, the runs added for a study of the band edges with spin–orbit coupling (methods run: r²SCAN, r²SCAN+SOC) used 19 vCPU-minutes.", "A calculation may also rest on runs that weren't added for it."]}}